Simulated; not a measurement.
{"step": "Al(CH3)Cl* → Al(CH3)* + Cl*", "face": "θ-CuAl₂(101)", "about": "Part of a network of reactions for the thermal atomic layer deposition of CuAl2 on itself. The slab was cut from the crystal at rev-vdW-DF2's lattice (a = 6.044, c = 4.870 Å), and is 6.3 Å thick, with its lowest 42% of atoms held and Al and Cu outermost. In rev-vdW-DF2 its surface energy is 20% above that of the lowest face that was tried, (001), at chemical potentials midway between those of the film's equilibria with its two neighbouring solids. In rev-vdW-DF2's tests of this slab with Cl, CO and an adatom, a finer k-mesh than the energies' moved an energy of adsorption by up to 0.03 eV (2.5%), a wider cell (where the site was the same) by 0.01 eV (1.1%), and more held layers by 0.11 eV (10.4%), where the percentages are of those energies' mean size. By rev-vdW-DF2's static energies this ending would take up more Al even at the film's Al-poor limit, so a lone fragment here binds to a face that would probably be partly covered. The film is taken to be this form of the crystal, though it may grow in another, or be amorphous.", "method": "Plane-wave PAW DFT in our DFT code. rev-vdW-DF2 made the structures and vibrations, from starts that learned potentials proposed, and r²SCAN+rVV10, optB88-vdW and RPBE are single points on those structures. optB88-vdW is close kin to rev-vdW-DF2, so their agreement shows little, and RPBE has no dispersion, so it binds large fragments too weakly. A star marks what is adsorbed. Each fragment is alone in its cell on a clean face, where a film that grows is crowded and rough. Energies are electronic, with no zero-point energy unless they say so. The slab is Al48Cu24, with its lowest 30 atoms held, in a cell of 1.41 nm² by 22.5 Å, with a dipole correction. Its k-mesh is 2×2 shifted for structures and 3×3 shifted for energies, which are extrapolated from a Gaussian smearing of 0.2 eV. Each energy had a search for lower electronic states. rev-vdW-DF2's also tested for a magnet, and the other methods have spin only where it found one. Wavenumbers are with the slab held still, so by the reduced mass the stretch of a bond to one of its atoms is too low, by up to about half where that atom is much the lighter. Reactants and products are each at their lowest found, and apart, from runs that aren't among those timed here. Atoms count as bonded within 1.22 times the sum of their covalent radii plus 0.1 Å, and hollows of different stacking aren't told apart.", "search": "The learned potential PET-MAD began 18 scans and 40 guesses with the bonds half made, and refined the lowest, which it also tried at 24 other places. Another learned potential climbed from 32 copies of the lowest tops. DFT tried 4 of the lowest paths, and a lower one may exist. Moves between sites and conformers are taken to be faster than the step. One calculator jumped between all these structures, which is the likely cause of any warning on its trajectory's energy.", "known_errors": ["Against 15 barriers of small molecules on Ru, Rh, Ir and NiAl, derived from measurements (three are those of functionals that match molecular beams, one of them RPBE), the mean absolute error was 0.41 eV (46% of the mean size) in rev-vdW-DF2, 0.50 (55%) in r²SCAN+rVV10, 0.35 (39%) in optB88-vdW and 0.16 (18%) in RPBE. On average rev-vdW-DF2 put the 7 from the gas 0.56 eV (77%) too low, the 5 splittings on the surface 0.29 eV (31%) too low and the 3 recombinations 0.28 eV (22%) too high. In rev-vdW-DF2, 29 differences between them of over 0.2 eV (0.87 on average) were 58% off, and 86% had the right sign. So rev-vdW-DF2 missed our pass mark (0.2 eV and 25%, with differences under 50% off and 85% right in sign). RPBE met it. Trends between faces are barely tested. No measured case had a halogen, a precursor or a large ligand, or was on Mo or a silicide.", "In all 26 whole reactions that were checked against tabulated enthalpies (of metal halides, carbonyls and RuO₄), all four methods put the way from the gaseous precursor to the film too far uphill, by a mean 1.6 to 1.9 eV a molecule (47% to 57% of the mean size). Their spread doesn't show this error, and how it's shared among the steps is unknown.", "A random 162 steps were searched again on PET-MAD alone, about three times as hard and from another seed. In rev-vdW-DF2 its top was over 0.1 eV lower (about 14% of a typical barrier) in 24, and that much higher in 11. Only 10 of the lower ones were converged saddles that lead to the products, and those were at most 0.5 eV lower.", "As a test of the program alone, VASP made r²SCAN+rVV10 single points on the same structures for 1099 steps of smaller fragments without spin. Its barriers differed from our DFT code's by a mean 0.004 eV (0.6% of their mean size), and by at most 0.03."], "outcome": "The top is a saddle that was converged on DFT's forces, with a negative curvature along its mode. DFT relaxations from its two sides gave the structures before and after it. Those could stop at 0.05 eV/Å, so either may be a shelf and no true minimum.", "top_above_the_reactants_eV": {"rev-vdW-DF2": 0.27, "r²SCAN+rVV10": 0.22, "optB88-vdW": 0.33, "RPBE": 0.28, "range": "0.11 eV, 40% of their mean size (0.11 eV without RPBE)"}, "reaction_energy_eV": {"rev-vdW-DF2": 0.01, "r²SCAN+rVV10": -0.14, "optB88-vdW": 0.09, "RPBE": -0.06, "range": "0.23 eV, of values near zero (0.23 eV without RPBE)", "signs": "differ"}, "rates": {"about": "By transition-state theory, at kT/h over the highest in free energy of the top and the two sides, with no tunnelling, diffusion or count of equivalent paths. Where two fragments meet, a constant is per site, and is to be multiplied by both coverages. The adsorbate's atoms vibrate harmonically on a rigid slab, with imaginary modes and those under 50 cm⁻¹ raised to that, which understates the entropy of what is loosely bound.", "°C": [200, 300, 400], "forward": {"rev-vdW-DF2_zero_point_change_to_the_top_eV": -0.01, "rev-vdW-DF2_prefactor_over_the_top_at_300_°C_per_s": "7.9e+11", "log10_rate_constant_per_s": {"rev-vdW-DF2": [9.1, 9.6, 9.9], "r²SCAN+rVV10": [9.6, 10.0, 10.3], "optB88-vdW": [8.4, 9.1, 9.5], "RPBE": [9.0, 9.5, 9.8], "range": [1.2, 0.9, 0.8], "range_without_RPBE": [1.2, 0.9, 0.8]}}, "backward": {"rev-vdW-DF2_zero_point_change_to_the_top_eV": 0.01, "rev-vdW-DF2_prefactor_over_the_top_at_300_°C_per_s": "5.7e+11", "log10_rate_constant_per_s": {"rev-vdW-DF2": [9.0, 9.4, 9.8], "r²SCAN+rVV10": [7.8, 8.5, 9.0], "optB88-vdW": [9.2, 9.6, 9.9], "RPBE": [8.1, 8.7, 9.1], "range": [1.4, 1.1, 0.9], "range_without_RPBE": [1.4, 1.1, 0.9]}}}, "in_rev-vdW-DF2": {"apart": {"Al(CH3)Cl*": "Al to 1 Al and 1 Cu; Cl to 1 Al", "Al(CH3)*": "Al to 5 Al and 1 Cu", "Cl*": "Cl to 1 Al and 1 Cu"}, "along_the_path": {"before": {"eV_against_the_top_on_the_structures_mesh": -0.01, "parting_Al1–Cl6_Å": 2.49, "bonded": "Al to 3 Al and 1 Cu; Cl to 1 Al"}, "top": {"eV_against_the_top_on_the_structures_mesh": 0.0, "parting_Al1–Cl6_Å": 2.75, "bonded": "Al to 3 Al and 1 Cu; Cl to 1 Al"}, "after": {"eV_against_the_top_on_the_structures_mesh": -0.13, "parting_Al1–Cl6_Å": 4.0, "bonded": "Al to 3 Al and 1 Cu; Cl to 1 Al and 1 Cu"}}, "at_the_top": {"bonds_to_the_slab_Å": {"Al1–Cu(s)": [2.5], "Al1–Al(s)": [2.76, 2.81, 2.97], "Cl6–Al(s)": [2.24]}, "own_bonds_Å": {"Al1–C2": 1.97, "C2–H3": 1.1, "C2–H4": 1.1, "C2–H5": 1.1, "Al1–Cl6": 2.75}, "bader_charge_e": -0.18, "bader_charges_e": {"Al1": 1.33, "C2": -0.7, "H3": 0.0, "H4": 0.01, "H5": 0.01, "Cl6": -0.83}, "work_function_eV": {"clean": 4.6, "with_it": 4.59}, "d_band_centre_of_the_bonded_atoms_when_clean_eV": -3.3, "largest_move_of_a_slab_atom_Å": 0.73, "wavenumbers_cm-1": "43i 68 78 101 135 143 158 186 260 604 625 663 1152 1387 1393 2931 3013 3023", "structure_Å": "Al1 0.00 0.00 1.12; C2 -0.35 0.48 3.00; H3 0.04 1.49 3.19; H4 -1.42 0.46 3.23; H5 0.16 -0.24 3.67; Cl6 -1.14 -2.42 1.78; Al(s) 0.07 -0.37 -1.83; Al(s) -1.97 1.08 -0.57; Cu(s) 2.07 -0.42 -0.22; Al(s) 1.31 2.09 -0.12; Al(s) -2.27 -2.14 -0.14"}}, "run_times": ["a search for a fragment's poses with the learned potential PET-MAD (78 atoms): 464 s on 16 vCPUs (AMD EPYC).", "a search for a step's saddles with the learned potential PET-MAD (78 atoms): 761 s on 16 vCPUs (Intel Xeon).", "rev-vdW-DF2 search for a saddle and its ends in our DFT code, with the learned potential PET-MAD choosing the steps, 2 runs (78 atoms): 498 to 1,251 s each on 16 vCPUs (Intel Xeon).", "rev-vdW-DF2 relaxation of a slab in our DFT code (72 atoms): 53 s on 16 vCPUs (Intel Xeon).", "rev-vdW-DF2 single point on a slab in our DFT code, with a search for lower electronic states, 3 runs (72 to 78 atoms): 18 to 480 s each on 16 vCPUs (AMD EPYC, Intel Xeon).", "r²SCAN+rVV10 single point on a slab in our DFT code, with a search for lower electronic states, 2 runs (72 to 78 atoms): 152 to 272 s each on 16 vCPUs (Intel Xeon).", "optB88-vdW single point on a slab in our DFT code, with a search for lower electronic states, 2 runs (72 to 78 atoms): 28 to 61 s each on 16 vCPUs (AMD EPYC, Intel Xeon).", "RPBE single point on a slab in our DFT code, with a search for lower electronic states, 2 runs (72 to 78 atoms): 21 to 53 s each on 16 vCPUs (AMD EPYC, Intel Xeon).", "searches for saddles and their ends with a learned potential, and not DFT (78 atoms): 7 s on one shared H100.", "rev-vdW-DF2 force constants of an adsorbate by finite differences in our DFT code (78 atoms): 568 s on 16 vCPUs (Intel Xeon)."]}